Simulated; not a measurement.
{"what": "the Ga 2p, Al 2p and O 1s XPS lines at a defect", "defect": "a vacancy of O", "place": "0.8 Å into the amorphous Al₂O₃ from interface 1, the Ga face, (0001), of Al₀.₂₅Ga₀.₇₅N under Al₂O₃", "stack": "Al₂O₃ on Al₀.₂₅Ga₀.₇₅N(0001)", "series": ["XPS lines: the O vacancy in a stack of Al₂O₃ on Al₀.₂₅Ga₀.₇₅N(0001), by its depth at interface 1, the Ga face, (0001), of Al₀.₂₅Ga₀.₇₅N under Al₂O₃"], "model": "The clean cell has 285 atoms and is 11.5 × 11.5 Å in the plane. It repeats 13 Å of Al₀.₂₅Ga₀.₇₅N and 11 Å of amorphous Al₂O₃, with no vacuum. The cell is a periodic stack of 13 Å of Al₀.₂₅Ga₀.₇₅N(0001), at GaN's r²SCAN lattice in the plane, and 11 Å of amorphous Al₂O₃, of about 3.2 g/cm³. The alloy's Al atoms lie at random, while its band edges are those of an ordered crystal. The channel's two faces have 12 N–Al, 10 Ga–O, 4 Al–O, 3 N–H and 1 Ga–H bonds. The film has just enough oxygen to close every shell. The learned potentials NEP89 and PET-MAD melted the film and cooled it over about 110 ps, with restraints that kept the faces' chosen bonds, the layers and a small dipole, and hindered its crystallising. It was chosen from several such quenches for a clean gap and a weak field in the channel, in r²SCAN, as Al₂O₃ on GaN(0001), whose elements were then changed. r²SCAN made and undid 24 defects in it, to let it settle, and relaxed its atoms and its period. A real interface has many local structures, and this is only one model. The disorder of so small a cell leaves a built-in field of about 0.6 V/nm in the film, in HSE06, which shifts its levels with depth. The Al₂O₃ has partly ordered, following the crystal, with its O in five planes, so it is no true glass, though its band edges are taken as the glass's.", "method": "XPS binding energies by ΔSCF in VASP 6.6.1, with plane waves to 420 eV and PAW potentials, in the screened hybrid HSE06, the meta-GGA r²SCAN and the GGA PBEsol, each self-consistent. A binding energy is the total energy with one core electron taken from one atom, less the ground state's, with the atoms held. The valence electrons relax about the hole. The hole is spherical and has no spin, and the other core electrons are frozen, so there are no multiplets, spin–orbit splittings, satellites or widths. The structures were relaxed beforehand in our DFT code's HSE06. The runs have the one k-point (¼, ¼, ¼). The electron leaves the cell, and the hole's periodic images are removed by this study's own solution of Komsa and Pasquarello's model, with the layers' calculated optical permittivities. That leaves a lone hole at its nearest interface, with the thick layer on each side going on for ever, and with any layer of under 8.5 Å between them as it is. No layer has free carriers. The defect has the lowest form that a search found near its site, from starts that were built by rule or proposed by learned potentials. It's named as it was built, and its bonds show what it became. Only a few of the added and near atoms have a hole. Most near ones were picked for a bond to an added atom or for the largest change of their potential in our DFT code, so they aren't typical. Each charge has the spin that a search for lower electronic states found in our DFT code, and keeps it with the hole. Of the charges that stayed at the defect, those given are up to three that HSE06 has lowest as the Fermi level crosses the gap of Al₀.₂₅Ga₀.₇₅N, with the one at its top, and the neutral one of a bare O vacancy. None under −4 was tried, and those over +4 only for some impurities and added protons. The defect's own images are removed by that model too, with static permittivities, and its cell is lined up with the clean stack at the far atoms. The PAW files are Al_GW, Ga_d, H, N and O. VASP's warning from BRMIX comes once, as a charged cell's run starts from neutral atoms' densities, and is harmless there. Where mixing didn't settle, a run went on by direct minimisation, and any error from FEXCP is that first try's.", "known_errors": "Against measurements, this study's HSE06 values (r²SCAN's at metals) were off on average by 0.32 eV (28.4%) in 55 shifts of atoms at interfaces or defects (with the right sign in 50 of the 51 of 0.3 eV or more), 0.33 eV (12.1%) in 16 shifts between layers (with the right sign in 16 of the 16 of 0.3 eV or more) and 0.42 eV (42% of a typical shift of 1 eV) in 38 lines counted from another element's or from a metal's Fermi level. Our marks are 25% with nine right signs in ten for each of the first two groups, and 0.5 eV for the third. By those, the first misses. Without GeO₂'s values, whose miss led us to change Ge's PAW file, the first group was 0.29 eV (26.6%) off, and the first misses. 49 more measured values have no calculated one. A measured peak's assignment to a bonding is itself often inferred, and some were measured on another shell, as Ga's and Ge's 3d. Of the shifts in the first two groups, Ga's 6 were 0.39 eV (55%) off, too small; O's 12 were 0.50 eV (32.1%) off. As a test of the frozen core, HSE06's shifts between gas molecules were set against all-electron ΔSCF in PySCF: Ga 2p was, on average over 2 shifts, 0.08 eV (5%) too large; Al 2p was, on average over 2 shifts, 0.15 eV (12%) off; O 1s was, on average over 15 shifts, 0.02 eV (1%) off. In r²SCAN, a cell of twice the area moved six shifts in three clean stacks by up to 0.04 eV (4% of a shift of 1 eV), and a 4 × 4 mesh of k-points by up to 0.01. A shift between two layers includes this model's interface dipole. Its error can only be judged from the band offsets, which have the functional's own error too. In our DFT code's HSE06 its barrier for holes from Al₀.₂₅Ga₀.₇₅N into amorphous Al₂O₃, at its (0001) face, is 0.77 eV (77%) under the median of 2 laboratories' measurements. Over this study's defects the size checks average 0.02, 0.03 and 0.07 eV at charges 0, ±1 and ±2 (about 9, 3 and 6% of the initial-state changes), though far-reaching forms have none. At ±3 and ±4, where few have one, the correction for the defect's images averages 0.4 eV (25%). No higher charge has one, so those are the least sure. ", "conventions": "A shift is positive where the binding energy is higher, and counts from a layer's mean line in the clean stack: Ga 2p and Al 2p from that of the Al₀.₂₅Ga₀.₇₅N and O 1s from that of the amorphous Al₂O₃. A mean line is that of the layer's regular inner atoms, with their mean initial state and the mean screening of up to three of them. A shift's initial-state part is that of the core's Kohn–Sham level in the ground state, and its final-state part is the rest, which comes from how the hole is screened. Each binding energy is calculated as a difference from the same line in a gas, and put on an absolute scale by the measured Al 2p at 79.33 eV in Al(C₅H₇O₂)₃ (as given in Schaaf, Lawrence Berkeley Laboratory preprint LBL-4176, 1975, on an old scale that is probably about 0.2 eV low) and O 1s at 539.9 eV in H₂O (as given in Huang, J. Chem. Theory Comput., 20, 7990, 2024). A shift uses no measured value. The valence edge of Al₀.₂₅Ga₀.₇₅N is its bulk's, at the layer's middle in the clean stack, in each functional's own bands, and a crystal's includes spin–orbit coupling. Its distance from this cell's last filled level is our DFT code's, with r²SCAN's for PBEsol. A measurement from the Fermi level is higher by that level's height over the edge. An IAO charge is an atom's charge in our DFT code's intrinsic atomic orbitals, in HSE06, without the hole. Atoms keep their numbers in the clean stack. A depth counts from the plane that divides two layers, which an interface's own atoms can lie on either side of. Interface 1 is the Ga face, (0001), of Al₀.₂₅Ga₀.₇₅N under Al₂O₃. Interface 2 is the N face, (000-1), of Al₀.₂₅Ga₀.₇₅N under Al₂O₃. Added atoms follow the last. A change is an atom's binding energy with the defect, less its own in the clean stack. Places in Å count from the defect's centre, with z across the layers. A size check is what a cell of twice the area, relaxed again, would add to a line's initial-state part, going by the potential at that atom in our DFT code's HSE06. The values don't include it.", "mean_lines_of_the_clean_stack": [{"line": "Al 2p", "layer": "Al₀.₂₅Ga₀.₇₅N", "inner_atoms": 11, "of_which_a_hole_counts_in_the_mean": 1, "shift_eV": "the zero", "Al 2p binding energy from the valence edge of Al₀.₂₅Ga₀.₇₅N, eV": {"HSE06": 71.44, "r²SCAN": 71.99, "PBEsol": 72.3}, "standard_deviation_of_their_initial_state_shifts_in_PBEsol_eV": 0.08, "slope_of_the_layer's_initial_state_shifts_along_z_in_PBEsol_eV_per_nm": -0.04, "part of the line that is screening by the other layers, in the continuum model, eV": 0.04}, {"line": "Ga 2p", "layer": "Al₀.₂₅Ga₀.₇₅N", "inner_atoms": 34, "of_which_a_hole_counts_in_the_mean": 1, "shift_eV": "the zero", "Ga 2p binding energy from the valence edge of Al₀.₂₅Ga₀.₇₅N, less that of gaseous GaCl₃ from the vacuum, eV": {"HSE06": -11.24, "r²SCAN": -10.66, "PBEsol": -10.32}, "standard_deviation_of_their_initial_state_shifts_in_PBEsol_eV": 0.05, "slope_of_the_layer's_initial_state_shifts_along_z_in_PBEsol_eV_per_nm": -0.04, "part of the line that is screening by the other layers, in the continuum model, eV": 0.03}, {"line": "Al 2p", "layer": "amorphous Al₂O₃", "inner_atoms": 27, "of_which_a_hole_counts_in_the_mean": 3, "shift_eV": {"HSE06": 1.28, "r²SCAN": 1.3, "PBEsol": 1.19}, "Al 2p binding energy from the valence edge of Al₀.₂₅Ga₀.₇₅N, eV": {"HSE06": 72.72, "r²SCAN": 73.29, "PBEsol": 73.49}, "standard_deviation_of_their_initial_state_shifts_in_PBEsol_eV": 0.39, "slope_of_the_layer's_initial_state_shifts_along_z_in_PBEsol_eV_per_nm": 0.51, "part of the line that is screening by the other layers, in the continuum model, eV": -0.08}, {"line": "O 1s", "layer": "amorphous Al₂O₃", "inner_atoms": 40, "of_which_a_hole_counts_in_the_mean": 3, "shift_eV": "the zero", "O 1s binding energy from the valence edge of Al₀.₂₅Ga₀.₇₅N, eV": {"HSE06": 528.96, "r²SCAN": 529.58, "PBEsol": 529.88}, "standard_deviation_of_their_initial_state_shifts_in_PBEsol_eV": 0.44, "slope_of_the_layer's_initial_state_shifts_along_z_in_PBEsol_eV_per_nm": 0.51, "part of the line that is screening by the other layers, in the continuum model, eV": -0.09}], "the_same_atoms_in_the_clean_stack": [{"atom": "Ga146", "place": "1.0 Å into the Al₀.₂₅Ga₀.₇₅N from interface 1", "bonds_angstrom": {"O161": 1.832, "N128": 1.935, "N131": 1.942, "N132": 1.972}, "iao_charge": 0.94, "Ga 2p shift, eV": {"HSE06": -0.01, "r²SCAN": -0.01, "PBEsol": -0.02}, "parts_of_PBEsol's_shift_eV": {"initial_state": -0.25, "final_state": 0.23}}, {"atom": "Al200", "place": "1.7 Å into the amorphous Al₂O₃ from interface 1", "bonds_angstrom": {"O161": 1.861, "O162": 1.88, "O278": 1.888, "O157": 1.897, "O177": 1.956, "O232": 1.975}, "iao_charge": 1.29, "Al 2p shift, eV": {"HSE06": 0.78, "r²SCAN": 0.82, "PBEsol": 0.68}, "parts_of_PBEsol's_shift_eV": {"initial_state": 0.14, "final_state": 0.54}}, {"atom": "O232", "place": "2.8 Å into the amorphous Al₂O₃ from interface 1", "bonds_angstrom": {"Al204": 1.795, "Al255": 1.879, "Al211": 1.919, "Al200": 1.975}, "iao_charge": -0.87, "O 1s shift, eV": {"HSE06": 0.64, "r²SCAN": 0.64, "PBEsol": 0.61}, "parts_of_PBEsol's_shift_eV": {"initial_state": 0.51, "final_state": 0.1}}], "with_the_defect": [{"charge": "+2", "net_spin_moment_mu_B": 0, "Fermi levels at which our DFT code's HSE06 has it lowest of the charges that stayed at the defect, in eV over the valence edge of Al₀.₂₅Ga₀.₇₅N where that layer comes nearest, in a gap of 3.71 eV": [0.0, 2.36], "place": "0.8 Å into the amorphous Al₂O₃ from interface 1", "atoms_with_a_hole": [{"atom": "Ga146", "which": "2.2 Å from the defect's centre", "place": "1.3 Å into the Al₀.₂₅Ga₀.₇₅N from interface 1", "bonds_angstrom": {"N128": 1.87, "N131": 1.874, "N132": 1.898}, "bond_angles_degrees": [116, 119, 120], "iao_charge": 0.93, "Ga 2p shift, eV": {"HSE06": 1.64, "r²SCAN": 1.56, "PBEsol": 1.46}, "parts_of_PBEsol's_shift_eV": {"initial_state": 1.47, "final_state": -0.01}, "change_eV": {"HSE06": 1.65, "r²SCAN": 1.57, "PBEsol": 1.48}, "parts_of_PBEsol's_change_eV": {"initial_state": 1.71, "final_state": -0.23}, "size_check_eV": 0.06}, {"atom": "Al200", "which": "2.1 Å from the defect's centre", "place": "1.9 Å into the amorphous Al₂O₃ from interface 1", "bonds_angstrom": {"O278": 1.769, "O157": 1.824, "O162": 1.827, "O177": 1.872, "O232": 1.991}, "iao_charge": 1.33, "Al 2p shift, eV": {"HSE06": 1.99, "r²SCAN": 1.98, "PBEsol": 1.8}, "parts_of_PBEsol's_shift_eV": {"initial_state": 1.21, "final_state": 0.59}, "change_eV": {"HSE06": 1.22, "r²SCAN": 1.16, "PBEsol": 1.12}, "parts_of_PBEsol's_change_eV": {"initial_state": 1.07, "final_state": 0.05}, "size_check_eV": 0.06}, {"atom": "O232", "which": "2.2 Å from the defect's centre", "place": "2.6 Å into the amorphous Al₂O₃ from interface 1", "bonds_angstrom": {"Al211": 1.833, "Al204": 1.929, "Al200": 1.991, "Al255": 2.012}, "iao_charge": -0.85, "O 1s shift, eV": {"HSE06": 2.07, "r²SCAN": 2.03, "PBEsol": 1.9}, "parts_of_PBEsol's_shift_eV": {"initial_state": 2.05, "final_state": -0.15}, "change_eV": {"HSE06": 1.43, "r²SCAN": 1.39, "PBEsol": 1.29}, "parts_of_PBEsol's_change_eV": {"initial_state": 1.53, "final_state": -0.24}, "size_check_eV": 0.02}], "near_atoms_angstrom": {"Al200": [-1.45, 1.1, 1.12], "O232": [0.43, 1.14, 1.79], "Ga146": [-0.12, -0.57, -2.09], "Al211": [1.9, 0.41, 0.96], "O157": [-2.48, 0.13, -0.02], "O164": [2.2, -1.17, 0.27], "N132": [0.32, 1.27, -2.18], "O177": [-1.42, -0.5, 2.1], "O162": [-1.32, 2.6, 0.08], "Al214": [-2.54, -1.32, 1.03], "O165": [2.62, 1.68, 0.08], "O156": [-1.8, -2.58, 0.0], "N131": [1.21, -1.87, -2.33], "Al147": [-1.05, 2.56, -1.67], "N128": [-1.87, -1.11, -2.43], "Al255": [-0.06, -0.13, 3.27], "Ga150": [2.19, 1.75, -1.73]}, "PBEsol's initial-state changes of the near atoms' lines, with no hole, eV": {"Al200 2p": 1.07, "O232 1s": 1.53, "Ga146 2p": 1.71, "Al211 2p": 0.9, "O157 1s": 1.06, "O164 1s": 1.18, "N132 1s": 1.43, "O177 1s": 1.05, "O162 1s": 0.78, "Al214 2p": 0.85, "O165 1s": 0.85, "O156 1s": 0.67, "N131 1s": 0.86, "Al147 2p": 0.77, "N128 1s": 0.82, "Al255 2p": 0.83, "Ga150 2p": 0.75}}, {"charge": "0", "net_spin_moment_mu_B": 0, "Fermi levels at which our DFT code's HSE06 has it lowest of the charges that stayed at the defect, in eV over the valence edge of Al₀.₂₅Ga₀.₇₅N where that layer comes nearest, in a gap of 3.71 eV": [2.37, 3.71], "place": "0.8 Å into the amorphous Al₂O₃ from interface 1", "new_bonds_angstrom": {"Ga146–Al211": 2.61}, "broken_bonds_angstrom": {"Al211–O267": 2.44}, "atoms_with_a_hole": [{"atom": "Ga146", "which": "1.5 Å from the defect's centre", "place": "0.7 Å into the Al₀.₂₅Ga₀.₇₅N from interface 1", "bonds_angstrom": {"N128": 2.017, "N131": 2.035, "N132": 2.042, "Al211": 2.609}, "iao_charge": 0.48, "Ga 2p shift, eV": {"HSE06": -0.55, "r²SCAN": -0.56, "PBEsol": -0.51}, "parts_of_PBEsol's_shift_eV": {"initial_state": -0.29, "final_state": -0.22}, "change_eV": {"HSE06": -0.54, "r²SCAN": -0.54, "PBEsol": -0.49}, "parts_of_PBEsol's_change_eV": {"initial_state": -0.04, "final_state": -0.45}, "size_check_eV": -0.09}, {"atom": "Al200", "which": "2.1 Å from the defect's centre", "place": "1.8 Å into the amorphous Al₂O₃ from interface 1", "bonds_angstrom": {"O278": 1.809, "O162": 1.842, "O157": 1.845, "O177": 1.9, "O232": 1.97}, "iao_charge": 1.26, "Al 2p shift, eV": {"HSE06": 1.07, "r²SCAN": 1.07, "PBEsol": 0.94}, "parts_of_PBEsol's_shift_eV": {"initial_state": 0.59, "final_state": 0.35}, "change_eV": {"HSE06": 0.3, "r²SCAN": 0.26, "PBEsol": 0.26}, "parts_of_PBEsol's_change_eV": {"initial_state": 0.45, "final_state": -0.19}, "size_check_eV": -0.01}, {"atom": "O232", "which": "2.2 Å from the defect's centre", "place": "2.6 Å into the amorphous Al₂O₃ from interface 1", "bonds_angstrom": {"Al204": 1.851, "Al211": 1.891, "Al255": 1.916, "Al200": 1.97}, "iao_charge": -0.86, "O 1s shift, eV": {"HSE06": 0.95, "r²SCAN": 0.95, "PBEsol": 0.89}, "parts_of_PBEsol's_shift_eV": {"initial_state": 1.12, "final_state": -0.23}, "change_eV": {"HSE06": 0.31, "r²SCAN": 0.32, "PBEsol": 0.28}, "parts_of_PBEsol's_change_eV": {"initial_state": 0.6, "final_state": -0.32}, "size_check_eV": -0.03}], "near_atoms_angstrom": {"Al211": [1.37, 0.21, 0.59], "Ga146": [-0.08, -0.44, -1.47], "Al200": [-1.46, 1.03, 1.04], "O232": [0.32, 1.14, 1.87], "O177": [-1.49, -0.54, 2.11], "O164": [2.38, -1.26, 0.28], "N132": [0.31, 1.38, -2.31], "O157": [-2.73, 0.13, 0.05], "O165": [2.4, 1.54, 0.09], "O162": [-1.36, 2.57, 0.04], "Al214": [-2.63, -1.33, 1.06], "N128": [-1.8, -1.05, -2.34], "N131": [1.19, -1.8, -2.29], "O156": [-1.87, -2.6, 0.03], "Al255": [-0.09, -0.13, 3.24], "Al147": [-1.03, 2.57, -1.71], "Ga150": [2.13, 1.77, -1.74]}, "PBEsol's initial-state changes of the near atoms' lines, with no hole, eV": {"Al211 2p": 0.44, "Ga146 2p": -0.04, "Al200 2p": 0.45, "O232 1s": 0.6, "O177 1s": 0.35, "O164 1s": 0.17, "N132 1s": -0.18, "O157 1s": 0.3, "O165 1s": 0.04, "O162 1s": 0.18, "Al214 2p": 0.23, "N128 1s": -0.13, "N131 1s": -0.23, "O156 1s": 0.08, "Al255 2p": 0.17, "Al147 2p": -0.01, "Ga150 2p": -0.06}}], "agreement_of_the_functionals_on_the_changes": {"margin": 0.1, "all methods": {"on_each_atom's_sign": {"agree": 6, "disagree": 0}, "on_each_pair's_order": {"agree": 14, "disagree": 0, "too_close_to_tell": 1}}, "r²SCAN against HSE06": {"on_each_atom's_sign": {"agree": 6, "disagree": 0}, "on_each_pair's_order": {"agree": 14, "disagree": 0, "too_close_to_tell": 1}, "mean_difference": -0.035, "mean_absolute_difference_as_percent_of_the_mean_size": 4.2, "mean_absolute_difference_in_changes_between_atoms_as_percent_of_their_mean_size": 4.1}, "PBEsol against HSE06": {"on_each_atom's_sign": {"agree": 6, "disagree": 0}, "on_each_pair's_order": {"agree": 14, "disagree": 0, "too_close_to_tell": 1}, "mean_difference": -0.0717, "mean_absolute_difference_as_percent_of_the_mean_size": 9.7, "mean_absolute_difference_in_changes_between_atoms_as_percent_of_their_mean_size": 9.8}}, "median minutes for one hole on 32 CPUs, with each functional starting from the last one's orbitals": {"PBEsol": 5.2, "r²SCAN": 5.6, "HSE06": 38.8}, "run_times": ["single points of the ground state in VASP, in PBEsol, then r²SCAN, then HSE06, 3 runs (284 to 285 atoms): 2,698 to 2,915 s each on 32 vCPUs (AMD EPYC).", "single points with a core hole in VASP, in PBEsol, then r²SCAN, then HSE06, 17 runs (284 to 285 atoms): 2,003 to 20,908 s each on 32 vCPUs (AMD EPYC, Intel Xeon).", "single points with a core hole in VASP, in PBEsol, then r²SCAN (284 atoms): 475 s on 32 vCPUs (AMD EPYC)."]}